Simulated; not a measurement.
{"formula": "Ge", "space_group": "P6_3/mmc", "property": "electronic permittivity and Born charges", "method": {"name": "HSE06 perturbation theory, with the ions held, on the structure from r²SCAN", "program": "dft", "known_error": "In our tests of HSE06 on 19 crystals without moments, the electronic permittivity was typically 2% from the measured one, and at worst 35% too low."}, "notes": ["The Born charges are zero by symmetry.", "The indices and the reflectance, at normal incidence, hold well below the gap and above the vibrations, and the polarisability is by Clausius and Mossotti's relation. A single permittivity is a mean over directions, and the single index and the reflectance follow from the mean electronic permittivity. The principal indices are listed lowest first, and the birefringence is their spread.", "Tensors have x along a and y in the plane of a and b.", "The structure's stability wasn't tested in HSE06."], "caution": "Some of these results are doubtful; see the notes after them.", "values": {"electronic_permittivity": 14.6, "refractive_index": 3.82, "principal_refractive_indices": [3.78, 3.78, 3.89], "birefringence": 0.109, "reflectance_below_the_gap": 0.342, "electronic_polarisability_Å3_per_formula_unit": 4.46, "electronic_permittivity_tensor": [[14.3, 0, 0], [0, 14.3, 0], [0, 0, 15.1]], "born_charges_e": [{"site": "Ge", "mean": 0.0}]}, "measured": ["Measured on Ge (Fd-3m): electronic permittivity 16.6.", "Measured on Ge (cubic, Fd-3m): electronic permittivity 16.", "Measured on Ge (Fd-3m): electronic permittivity 16 (square of refractive index).", "Measured on Ge (amorphous): refractive index 4 (long-wavelength limit).", "Measured on Ge (diamond, Fd-3m): refractive index 4 (298 K)."], "structure": {"cell": {"a": 3.996, "c": 6.603}, "sites": [["Ge", "4f", "1/3", "2/3", 0.063]], "relaxed_in": "r²SCAN", "starting_structure": "a calculated one from the Materials Project"}, "ground_state": {"method": "r²SCAN", "program": "dft", "energy_above_hull_meV_per_atom": 16, "magnetic_order": "none"}, "notes_on_the_results": {"notes": ["Where the gap without exact exchange is narrow or closed, as it is here, HSE06's electronic permittivity can be far off.", "The remaining notes are on the crystal's structure and ground state.", "Another structure of this formula, a measured one (COD 9011999) in space group Fd-3m, lies 15 meV per atom below the crystal.", "In r²SCAN, a gap as narrow as this crystal's is often half the real one, or less."]}, "run_times": {"this_property": ["HSE06 single point (4 atoms, 144 k-points): 10 s on 16 vCPUs (Intel Xeon).", "HSE06 DFPT permittivity and Born charges with their ground state (4 atoms, 144 k-points, 3,240-point k-mesh for the field's response in a reduced basis, 18-point k-mesh for the exact exchange in that response): 4.3 min on 16 vCPUs (AMD EPYC).", "Together these used 71 vCPU-minutes."]}}